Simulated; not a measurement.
{"formula": "Y3Ni2Sn7", "space_group": "Cmmm", "property": "plasma frequency and Fermi velocity", "method": {"name": "r²SCAN", "program": "The DFT code and BoltzTraP2 26.3.1", "known_error": "In our tests on 28 metals, its plasma frequencies missed the measured ones by 13% in the median and were mostly too high, most of all in the magnets Fe and FeSn, at 1.7 and 2.6 times the measured."}, "notes": ["BoltzTraP2 interpolated the bands from 6380 irreducible k-points. The sums over the Fermi surface are at 300 K, without spin–orbit coupling. The plasma frequency is Drude's, unscreened. All electrons are taken to have one mean free path λ, which isn't calculated. Correlations that make electrons heavier are left out."], "values": {"plasma_frequency_eV": 3.48, "rms_fermi_velocity_1e5_m_per_s": 6.17, "resistivity_times_mean_free_path_1e-16_ohm_m2": 26.6, "lowest_plasma_frequency_eV": 2.72, "highest_plasma_frequency_eV": 4.09, "resistivity_times_mean_free_path_along_best_axis_1e-16_ohm_m2": 19.6, "resistivity_times_mean_free_path_along_worst_axis_1e-16_ohm_m2": 40.2}, "structure": {"cell": {"a": 4.566, "b": 27.055, "c": 4.496}, "sites": [["Y", "2a", 0, 0, 0], ["Y", "4j", 0, 0.3153, 0.5], ["Ni", "4i", 0, 0.1288, 0], ["Sn", "2c", 0.5, 0, 0.5], ["Sn", "4i", 0, 0.2188, 0], ["Sn", "4i", 0, 0.41, 0], ["Sn", "4j", 0, 0.0889, 0.5]], "relaxed_in": "r²SCAN", "starting_structure": "a calculated one from the Alexandria database"}, "ground_state": {"method": "r²SCAN", "program": "dft", "energy_above_hull_meV_per_atom": 55, "magnetic_order": "none"}, "notes_on_the_results": {"notes": ["The plasma frequency is 4.09 eV along a, 3.48 along c and 2.72 along b, with a root mean square of 3.48. On their own k-mesh, these sums have 0.28 states per eV and atom at the Fermi level.", "The resistivity times λ is 19.6 × 10⁻¹⁶ Ω m² along a, 27.3 along c and 40.2 along b, with a harmonic mean of 26.6."]}, "run_times": {"this_property": ["r²SCAN single point with band energies, 16 runs (12 atoms, 144 k-points): from 8 s (bands at 144 k-points) to 93 s (bands at 1,276 k-points) on 16 vCPUs, summing to 11 min.", "BoltzTraP2, band interpolation and Boltzmann transport, 5 runs (12 atoms, 7 bands): from 2 s (61 irreducible k-points) to 28 s (2,405 irreducible k-points) on 4 vCPUs (AMD EPYC), summing to 41 s.", "BoltzTraP2, band interpolation and Boltzmann transport (12 atoms, 7 bands, 6,380 irreducible k-points): 94 s on 32 vCPUs (AMD EPYC).", "Together these used 3.7 vCPU-hours."]}}